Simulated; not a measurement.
{"formula": "SrCaOTe", "space_group": "P4/nmm", "property": "effective masses", "method": {"name": "r²SCAN without spin–orbit coupling or phonons, as the bare bands' conductivity masses, averaged over each edge's carriers at 300 K", "program": "The DFT code and BoltzTraP2 26.3.1", "known_error": "In our tests against HSE06 with spin–orbit coupling, r²SCAN's mean masses were 8% off for the electrons of 12 semiconductors and 13% off for the holes of nine, which were mostly too light."}, "notes": ["A carrier's mass is the harmonic mean over directions.", "The distance to the next band is the least at one k-point, among the states within 0.1 eV of the edge.", "Spin–orbit coupling on its heavy atoms can change the masses markedly.", "The remaining notes are on the crystal's structure and ground state.", "The gap in r²SCAN is typically 20 to 30% too narrow, by our tests.", "With spin–orbit coupling a gap in r²SCAN is usually too narrow, so it needn't be nearer the real one than the gap without."], "values": {"electron_mass_mₑ": 0.35, "electron_masses_by_direction_mₑ": {"in the ab plane": 0.25, "along c": 1.4}, "electron_density_of_states_mass_mₑ": 0.43, "effective_density_of_conduction_states_at_300_K_per_cm3": 7.2e+18, "conduction_bottom_at": "Γ", "distance_to_the_next_conduction_band_eV": 0.61, "hole_mass_mₑ": 0.76, "hole_masses_by_direction_mₑ": {"in the ab plane": 4.0, "along c": 0.29}, "hole_density_of_states_mass_mₑ": 2.3, "effective_density_of_valence_states_at_300_K_per_cm3": 8.9e+19, "valence_top_at": "Γ", "distance_to_the_next_valence_band_eV": 0.01}, "structure": {"origin_choice": 2, "cell": {"a": 4.604, "c": 9.447}, "sites": [["Sr", "2c", 0.25, 0.25, 0.3251], ["Ca", "2a", 0.75, 0.25, 0], ["O", "2c", 0.25, 0.25, 0.0693], ["Te", "2c", 0.25, 0.25, 0.693]], "relaxed_in": "r²SCAN", "starting_structure": "a calculated one from the Open Quantum Materials Database"}, "ground_state": {"method": "r²SCAN", "program": "dft", "energy_above_hull_meV_per_atom": 97, "magnetic_order": "none"}, "notes_on_the_results": {"notes": ["The remaining notes are on the crystal's structure and ground state.", "The crystal's relaxation began in space group Pbcm with 16 atoms in the primitive cell, and ended within 0.03 Å of the higher symmetry of space group P4/nmm."]}, "run_times": {"this_property": ["r²SCAN single point with band energies, 2 runs (8 atoms, 75 k-points): 7 s (bands at 1 k-point) and 11 s (bands at 40 k-points) on 4 vCPUs (AMD EPYC).", "r²SCAN single point with band energies, 5 runs (8 atoms, 75 k-points): from 7 s (bands at 164 k-points) to 10 s (bands at 320 k-points) on 16 vCPUs (AMD EPYC), summing to 42 s.", "BoltzTraP2, band interpolation and Boltzmann transport (8 atoms, 6 bands, 671 irreducible k-points): 17 s on 4 vCPUs (AMD EPYC).", "Together these used 14 vCPU-minutes."]}}